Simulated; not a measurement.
{"material": "amorphous Y₀.₉La₀.₁O₁.₅ on Si₃Ge", "family": "amorphous insulators on silicon, germanium and other cubic channels", "design": {"channel": "Si3Ge", "host": "Y", "guest": "La", "share": 0.1, "nitrogen": 0}, "what": "one periodic stack of amorphous Y₀.₉La₀.₁O₁.₅ and Si₃Ge(001), with two interfaces", "formula": "La4Y40Ge24O82Si64", "method": "A stack is periodic, with two abrupt interfaces on Si₃Ge(001), and has no native oxide, interlayer, hydrogen or fixed charge. The insulator has just enough extra anions to take the electrons of the faces' cut bonds. The channel is an unstrained, ordered cell of eight atoms, and not a random alloy. The insulator was melted and quenched between the faces by the learned potential PET-MAD, with every mass set to 25 u, under restraints that keep the channel whole, its back bonds free of anions, the anions apart and the film unpolarised. Then r²SCAN relaxed it for up to about eight steps at one k-point, with the channel's inner planes held, and lined up the two sides by the potentials at their atoms. The insulator's edges are medians over 6 cells of the glass alone, which PET-MAD quenched and r²SCAN relaxed. They are from PBE0 with 1/ε∞ of exact exchange, in one snapshot of PET-MAD's zero-point and 300 K vibrations. The channel's edges are HSE06's at r²SCAN's lattice, with the valence edge raised as spin–orbit coupling raises r²SCAN's. The code is our DFT code, but for the channel's lattice and spin–orbit shift and the glass's ε∞, which are VASP's.", "check_against_measurements": {"summary": "This method failed its check, against internal photoemission from one group on 12 channels and photoemission from seven groups on silicon. Between channels, a change in the insulator's conduction edge over the channel's valence edge was 0.68 eV off (root mean square), where 0.5 was allowed and predicting no change gives 0.70. A change of insulator was 0.69 eV off for electrons, against 0.64, and 0.87 for holes, against 0.92. Without silica, both were about twice as far off as predicting no change. Against internal photoemission, the conduction edges of insulators other than silica lay 0.5 eV too low on silicon, on average, and 0.5 eV too high on germanium. Barriers for holes were 0.7 eV too high on average, and Al₂O₃'s and HfO₂'s on silicon 0.9 to 2.3 eV too high. Nine of the alloy channels weren't compared, SiGe among them. The channel's gap, which the barrier for electrons subtracts, is unchecked, as are the density, the permittivity and the bonds.", "properties": {}}, "caveats": ["The potential feels no long-range field, and it sets where the ions near the interface end up, and so the interface's dipole. Melting eight pairs again in r²SCAN moved their mean barriers by up to 0.7 eV, and the standard errors leave that out.", "A stack has a gap if r²SCAN gives it over 0.3 eV at its one k-point. The others are averaged in, and the mean is unsound if they are the majority.", "By our own rule, a cell is partly crystallised if its cations' strongest Bragg peak is over half a perfect crystal's. Glassy ones have 0.15 to 0.4 of it, and some lie between.", "The hybrid's gaps of these glasses can miss those of real films by about 2 eV either way. Silica's is 9.9 eV against a measured 8.9 (Afanas'ev and Stesmans, 2000)."], "against_photoemission": "This very pair wasn't compared. In the check's Y₂O₃ on Si, the insulator's conduction edge over the channel's valence edge is 0.13 eV below the median of 2 series of measurements (whose values span 0.4 eV), and the barrier for holes is 0.14 eV below the median of 2 series of measurements (whose values span 0.8 eV). This design may miss by another amount.", "this_stack": {"electron_barrier_ev": 1.861, "hole_barrier_ev": 2.783, "r2scan_gap_at_one_k_point_ev": 1.238}, "mean_of_all_stacks": {"electron_barrier_ev": 1.807, "hole_barrier_ev": 2.84, "percent_with_a_gap": 100.0}, "partly_crystallised": false, "strongest_bragg_peak_of_the_cations": 0.357, "mean_atom_of_the_channel_faces": {"bonds_to_insulator_anions": 2.0, "bonds_to_insulator_cations": 0.0, "bonds_along_the_face": 0.0, "share_with_under_four_bonds": 0.0}, "largest_force_left_ev_angstrom": 0.084, "quench_ps": 13.8, "structure_from_learned_potential": {"lattice_angstrom": [[10.99, 0.0, 0.0], [0.0, 10.99, 0.0], [0.0, 0.0, 31.691]], "sites_fractional": [["Si", 0.9652, 0.9804, 0.4347], ["Si", 0.2788, 0.2701, 0.4374], ["Si", 0.0231, 0.5171, 0.428], ["Si", 0.2215, 0.7308, 0.4326], ["Si", 0.5126, 0.0109, 0.4321], ["Si", 0.72, 0.2192, 0.4381], ["Si", 0.4658, 0.4981, 0.4375], ["Si", 0.7744, 0.7599, 0.4356], ["Ge", 0.1262, 0.3615, 0.391], ["Si", 0.3802, 0.131, 0.3915], ["Ge", 0.114, 0.8767, 0.3922], ["Si", 0.3705, 0.6317, 0.3897], ["Ge", 0.6171, 0.3768, 0.3976], ["Si", 0.8643, 0.1239, 0.3914], ["Ge", 0.625, 0.8654, 0.3927], ["Si", 0.8817, 0.6304, 0.3889], ["Si", 0.9947, 0.2442, 0.3476], ["Ge", 0.25, 0.0028, 0.3489], ["Si", 1.0, 0.752, 0.3451], ["Ge", 0.2493, 0.4981, 0.3465], ["Si", 0.5016, 0.2537, 0.3476], ["Ge", 0.7464, 0.996, 0.3466], ["Si", 0.4991, 0.7488, 0.347], ["Ge", 0.7483, 0.4988, 0.3496], ["Si", 0.1236, 0.1264, 0.3034], ["Si", 0.3764, 0.3736, 0.3034], ["Si", 0.1236, 0.6264, 0.3034], ["Si", 0.3764, 0.8736, 0.3034], ["Si", 0.6236, 0.1264, 0.3034], ["Si", 0.8764, 0.3736, 0.3034], ["Si", 0.6236, 0.6264, 0.3034], ["Si", 0.8764, 0.8736, 0.3034], ["Si", 0.9986, 0.0014, 0.261], ["Si", 0.2514, 0.2486, 0.261], ["Si", 0.9986, 0.5014, 0.261], ["Si", 0.2514, 0.7486, 0.261], ["Si", 0.4986, 0.0014, 0.261], ["Si", 0.7514, 0.2486, 0.261], ["Si", 0.4986, 0.5014, 0.261], ["Si", 0.7514, 0.7486, 0.261], ["Ge", 0.1236, 0.3736, 0.2177], ["Si", 0.3764, 0.1264, 0.2177], ["Ge", 0.1236, 0.8736, 0.2177], ["Si", 0.3764, 0.6264, 0.2177], ["Ge", 0.6236, 0.3736, 0.2177], ["Si", 0.8764, 0.1264, 0.2177], ["Ge", 0.6236, 0.8736, 0.2177], ["Si", 0.8764, 0.6264, 0.2177], ["Si", 0.9986, 0.2486, 0.1734], ["Ge", 0.2514, 0.0014, 0.1734], ["Si", 0.9986, 0.7486, 0.1734], ["Ge", 0.2514, 0.5014, 0.1734], ["Si", 0.4986, 0.2486, 0.1734], ["Ge", 0.7514, 0.0014, 0.1734], ["Si", 0.4986, 0.7486, 0.1734], ["Ge", 0.7514, 0.5014, 0.1734], ["Si", 0.1236, 0.1264, 0.13], ["Si", 0.3764, 0.3736, 0.13], ["Si", 0.1236, 0.6264, 0.13], ["Si", 0.3764, 0.8736, 0.13], ["Si", 0.6236, 0.1264, 0.13], ["Si", 0.8764, 0.3736, 0.13], ["Si", 0.6236, 0.6264, 0.13], ["Si", 0.8764, 0.8736, 0.13], ["Si", 0.9955, 0.0041, 0.0855], ["Si", 0.2481, 0.2511, 0.0871], ["Si", 0.0017, 0.4991, 0.0845], ["Si", 0.2482, 0.7547, 0.0879], ["Si", 0.5029, 0.9963, 0.0886], ["Si", 0.7486, 0.2499, 0.0886], ["Si", 0.4999, 0.5023, 0.0861], ["Si", 0.7535, 0.7458, 0.0852], ["Ge", 0.1173, 0.3589, 0.0382], ["Si", 0.3878, 0.134, 0.0492], ["Ge", 0.1239, 0.8794, 0.0419], ["Si", 0.3776, 0.6371, 0.0451], ["Ge", 0.6229, 0.3679, 0.0434], ["Si", 0.866, 0.1297, 0.043], ["Ge", 0.6178, 0.8644, 0.0423], ["Si", 0.8847, 0.6313, 0.0396], ["Si", 0.9649, 0.2526, 0.9921], ["Ge", 0.2757, 0.0064, 0.0036], ["Si", 0.0299, 0.7398, 0.9938], ["Ge", 0.2436, 0.5171, 0.0034], ["Si", 0.5133, 0.2292, 0.9992], ["Ge", 0.7215, 0.0132, 0.9992], ["Si", 0.4707, 0.7742, 0.9954], ["Ge", 0.7678, 0.4795, 0.0007], ["O", 0.4718, 0.4662, 0.7773], ["O", 0.0479, 0.9333, 0.5677], ["Y", 0.2632, 0.0409, 0.8209], ["O", 0.2435, 0.8368, 0.6068], ["Y", 0.95, 0.612, 0.8039], ["O", 0.977, 0.0358, 0.6734], ["O", 0.2663, 0.9556, 0.6989], ["Y", 0.2447, 0.8804, 0.5404], ["O", 0.2551, 0.0673, 0.9519], ["O", 0.9283, 0.3913, 0.5467], ["Y", 0.033, 0.7429, 0.6051], ["O", 0.9175, 0.5567, 0.6178], ["O", 0.7412, 0.1135, 0.8409], ["Y", 0.4219, 0.9254, 0.9064], ["Y", 0.5717, 0.2454, 0.8602], ["Y", 0.0639, 0.3041, 0.8484], ["O", 0.7865, 0.7428, 0.8182], ["O", 0.585, 0.8925, 0.867], ["O", 0.8635, 0.7578, 0.5631], ["Y", 0.7065, 0.5654, 0.617], ["O", 0.8653, 0.8745, 0.4519], ["Y", 0.7867, 0.4451, 0.8969], ["O", 0.6974, 0.5311, 0.9545], ["O", 0.8592, 0.1284, 0.5588], ["O", 0.6815, 0.2764, 0.9134], ["O", 0.1155, 0.4698, 0.801], ["O", 0.3621, 0.2063, 0.6253], ["Y", 0.7907, 0.0508, 0.6966], ["O", 0.0922, 0.6186, 0.5487], ["O", 0.4771, 0.5662, 0.4826], ["O", 0.0022, 0.0351, 0.4802], ["O", 0.4334, 0.3778, 0.8761], ["O", 0.2017, 0.549, 0.6376], ["O", 0.236, 0.2234, 0.4834], ["Y", 0.6514, 0.8819, 0.6219], ["O", 0.6846, 0.4046, 0.8361], ["O", 0.9552, 0.5769, 0.8741], ["O", 0.7797, 0.2507, 0.7066], ["O", 0.3478, 0.6671, 0.7041], ["O", 0.5838, 0.7145, 0.7478], ["Y", 0.7393, 0.3183, 0.5506], ["O", 0.2458, 0.9011, 0.878], ["Y", 0.7837, 0.7208, 0.7285], ["Y", 0.637, 0.5922, 0.8113], ["O", 0.454, 0.9562, 0.4745], ["O", 0.794, 0.5294, 0.7726], ["O", 0.4329, 0.2898, 0.9632], ["Y", 0.27, 0.5749, 0.5171], ["O", 0.277, 0.4255, 0.5628], ["Y", 0.4215, 0.8414, 0.7246], ["O", 0.5507, 0.23, 0.5583], ["Y", 0.3164, 0.4646, 0.8287], ["O", 0.4223, 0.9597, 0.7814], ["Y", 0.5838, 0.6872, 0.528], ["Y", 0.1425, 0.6053, 0.7023], ["O", 0.3614, 0.3923, 0.4482], ["Y", 0.8165, 0.1359, 0.9073], ["Y", 0.869, 0.4008, 0.6731], ["Y", 0.6103, 0.9901, 0.8061], ["O", 0.2637, 0.391, 0.7154], ["O", 0.0189, 0.8012, 0.9475], ["Y", 0.0754, 0.4363, 0.593], ["O", 0.7656, 0.9678, 0.9483], ["La", 0.7666, 0.3003, 0.7802], ["O", 0.1231, 0.2178, 0.5639], ["Y", 0.3039, 0.247, 0.9122], ["O", 0.7019, 0.5256, 0.5458], ["Y", 0.1085, 0.3273, 0.7508], ["Y", 0.3824, 0.6894, 0.6223], ["Y", 0.5747, 0.2442, 0.6371], ["Y", 0.3293, 0.9954, 0.6363], ["Y", 0.8907, 0.5843, 0.5263], ["O", 0.3087, 0.5159, 0.9526], ["O", 0.9284, 0.9715, 0.8757], ["O", 0.121, 0.6227, 0.9845], ["Y", 0.8742, 0.9363, 0.5322], ["O", 0.9052, 0.2965, 0.8809], ["O", 0.7651, 0.8483, 0.6754], ["O", 0.9917, 0.7325, 0.75], ["O", 0.1382, 0.6062, 0.4432], ["Y", 0.4237, 0.2807, 0.7536], ["O", 0.8817, 0.3707, 0.9765], ["La", 0.7585, 0.7933, 0.8908], ["O", 0.0072, 0.4628, 0.7164], ["O", 0.6441, 0.6122, 0.8789], ["O", 0.0713, 0.761, 0.6707], ["O", 0.3427, 0.6151, 0.8703], ["O", 0.7803, 0.2595, 0.482], ["O", 0.649, 0.0694, 0.6456], ["O", 0.7772, 0.9804, 0.7615], ["O", 0.665, 0.9167, 0.5483], ["O", 0.1922, 0.4043, 0.8853], ["O", 0.3769, 0.7064, 0.5499], ["O", 0.9932, 0.1591, 0.9539], ["Y", 0.0783, 0.9104, 0.7161], ["O", 0.0104, 0.3009, 0.6385], ["Y", 0.0003, 0.1224, 0.608], ["O", 0.263, 0.2486, 0.7949], ["Y", 0.3184, 0.2352, 0.555], ["O", 0.7171, 0.5648, 0.6867], ["O", 0.367, 0.0266, 0.559], ["O", 0.7396, 0.6942, 0.4795], ["O", 0.6163, 0.1121, 0.4527], ["O", 0.2495, 0.772, 0.4802], ["Y", 0.5456, 0.0515, 0.5268], ["La", 0.1533, 0.6085, 0.906], ["La", 0.0099, 0.2493, 0.5006], ["O", 0.4178, 0.108, 0.8749], ["O", 0.4987, 0.3312, 0.6932], ["O", 0.9667, 0.2229, 0.7897], ["O", 0.6, 0.1176, 0.9831], ["O", 0.5695, 0.1915, 0.7876], ["O", 0.1016, 0.9853, 0.7826], ["O", 0.7222, 0.3626, 0.6183], ["Y", 0.9223, 0.0251, 0.8098], ["O", 0.5839, 0.709, 0.5968], ["O", 0.9638, 0.4671, 0.4707], ["Y", 0.4871, 0.5447, 0.9177], ["O", 0.5065, 0.7339, 0.9481], ["Y", 0.0934, 0.9879, 0.9144], ["Y", 0.3272, 0.393, 0.6519], ["Y", 0.5211, 0.5447, 0.7111], ["O", 0.1527, 0.1404, 0.8719], ["O", 0.479, 0.5192, 0.641], ["O", 0.3787, 0.8882, 0.9822], ["O", 0.4699, 0.8664, 0.6538]]}, "structure_after_r2scan": {"lattice_angstrom": [[10.99, 0.0, 0.0], [0.0, 10.99, 0.0], [0.0, 0.0, 31.691]], "sites_fractional": [["Si", 0.967, 0.982, 0.4345], ["Si", 0.2792, 0.2731, 0.4375], ["Si", 0.0256, 0.5176, 0.4288], ["Si", 0.2227, 0.7305, 0.433], ["Si", 0.5144, 0.0131, 0.4327], ["Si", 0.7226, 0.2203, 0.4383], ["Si", 0.4671, 0.498, 0.4373], ["Si", 0.7778, 0.7614, 0.4359], ["Ge", 0.1262, 0.3626, 0.3912], ["Si", 0.3814, 0.1325, 0.3922], ["Ge", 0.1159, 0.8773, 0.3928], ["Si", 0.3718, 0.6324, 0.3902], ["Ge", 0.6191, 0.3776, 0.3984], ["Si", 0.8654, 0.1251, 0.3916], ["Ge", 0.6248, 0.8653, 0.3936], ["Si", 0.8842, 0.631, 0.3895], ["Si", 0.9954, 0.2447, 0.3474], ["Ge", 0.2515, 0.0039, 0.3489], ["Si", 0.0011, 0.753, 0.3452], ["Ge", 0.2504, 0.4993, 0.3467], ["Si", 0.5026, 0.2546, 0.3478], ["Ge", 0.747, 0.9958, 0.3467], ["Si", 0.4994, 0.749, 0.3468], ["Ge", 0.7497, 0.4998, 0.3496], ["Si", 0.1236, 0.1264, 0.3034], ["Si", 0.3764, 0.3736, 0.3034], ["Si", 0.1236, 0.6264, 0.3034], ["Si", 0.3764, 0.8736, 0.3034], ["Si", 0.6236, 0.1264, 0.3034], ["Si", 0.8764, 0.3736, 0.3034], ["Si", 0.6236, 0.6264, 0.3034], ["Si", 0.8764, 0.8736, 0.3034], ["Si", 0.9986, 0.0014, 0.261], ["Si", 0.2514, 0.2486, 0.261], ["Si", 0.9986, 0.5014, 0.261], ["Si", 0.2514, 0.7486, 0.261], ["Si", 0.4986, 0.0014, 0.261], ["Si", 0.7514, 0.2486, 0.261], ["Si", 0.4986, 0.5014, 0.261], ["Si", 0.7514, 0.7486, 0.261], ["Ge", 0.1236, 0.3736, 0.2177], ["Si", 0.3764, 0.1264, 0.2177], ["Ge", 0.1236, 0.8736, 0.2177], ["Si", 0.3764, 0.6264, 0.2177], ["Ge", 0.6236, 0.3736, 0.2177], ["Si", 0.8764, 0.1264, 0.2177], ["Ge", 0.6236, 0.8736, 0.2177], ["Si", 0.8764, 0.6264, 0.2177], ["Si", 0.9986, 0.2486, 0.1734], ["Ge", 0.2514, 0.0014, 0.1734], ["Si", 0.9986, 0.7486, 0.1734], ["Ge", 0.2514, 0.5014, 0.1734], ["Si", 0.4986, 0.2486, 0.1734], ["Ge", 0.7514, 0.0014, 0.1734], ["Si", 0.4986, 0.7486, 0.1734], ["Ge", 0.7514, 0.5014, 0.1734], ["Si", 0.1236, 0.1264, 0.13], ["Si", 0.3764, 0.3736, 0.13], ["Si", 0.1236, 0.6264, 0.13], ["Si", 0.3764, 0.8736, 0.13], ["Si", 0.6236, 0.1264, 0.13], ["Si", 0.8764, 0.3736, 0.13], ["Si", 0.6236, 0.6264, 0.13], ["Si", 0.8764, 0.8736, 0.13], ["Si", 0.9963, 0.0032, 0.0858], ["Si", 0.2477, 0.2511, 0.0872], ["Si", 0.0022, 0.4985, 0.0842], ["Si", 0.2488, 0.7544, 0.088], ["Si", 0.5038, 0.9951, 0.0888], ["Si", 0.7489, 0.2491, 0.0886], ["Si", 0.5009, 0.5016, 0.0865], ["Si", 0.7541, 0.7451, 0.0855], ["Ge", 0.1193, 0.3591, 0.0374], ["Si", 0.387, 0.1324, 0.0502], ["Ge", 0.1245, 0.879, 0.0417], ["Si", 0.3791, 0.6363, 0.0456], ["Ge", 0.6228, 0.3677, 0.0436], ["Si", 0.867, 0.128, 0.0434], ["Ge", 0.6203, 0.8643, 0.0424], ["Si", 0.8841, 0.6306, 0.0393], ["Si", 0.9643, 0.2512, 0.993], ["Ge", 0.2783, 0.0038, 0.0046], ["Si", 0.0309, 0.7378, 0.9946], ["Ge", 0.2453, 0.5179, 0.0042], ["Si", 0.5135, 0.2259, 0.0007], ["Ge", 0.7241, 0.0128, 0.9993], ["Si", 0.4722, 0.7733, 0.9967], ["Ge", 0.7679, 0.4781, 0.0011], ["O", 0.478, 0.4639, 0.7779], ["O", 0.0548, 0.9366, 0.5687], ["Y", 0.2705, 0.0364, 0.8218], ["O", 0.2501, 0.837, 0.6069], ["Y", 0.9548, 0.6077, 0.8029], ["O", 0.985, 0.0358, 0.6735], ["O", 0.2745, 0.9579, 0.6989], ["Y", 0.2523, 0.8813, 0.5403], ["O", 0.2525, 0.0676, 0.9539], ["O", 0.9325, 0.3923, 0.5481], ["Y", 0.0408, 0.7444, 0.6054], ["O", 0.9241, 0.5568, 0.6195], ["O", 0.7493, 0.1105, 0.8392], ["Y", 0.4306, 0.9195, 0.9064], ["Y", 0.5743, 0.24, 0.8604], ["Y", 0.0698, 0.2968, 0.8479], ["O", 0.7892, 0.7434, 0.8163], ["O", 0.5941, 0.8918, 0.8676], ["O", 0.8714, 0.7592, 0.5639], ["Y", 0.7121, 0.5659, 0.618], ["O", 0.8665, 0.8775, 0.4522], ["Y", 0.7876, 0.4407, 0.8971], ["O", 0.6949, 0.5242, 0.9546], ["O", 0.8665, 0.13, 0.5596], ["O", 0.6861, 0.269, 0.9136], ["O", 0.1193, 0.4663, 0.802], ["O", 0.3678, 0.2072, 0.6254], ["Y", 0.7984, 0.051, 0.696], ["O", 0.0981, 0.6179, 0.5498], ["O", 0.4822, 0.5667, 0.4825], ["O", 0.0059, 0.0358, 0.4803], ["O", 0.4368, 0.3736, 0.8769], ["O", 0.2089, 0.5489, 0.6381], ["O", 0.2378, 0.2262, 0.4839], ["Y", 0.6575, 0.882, 0.6217], ["O", 0.6856, 0.3995, 0.8372], ["O", 0.9509, 0.5844, 0.8744], ["O", 0.7903, 0.2495, 0.7079], ["O", 0.353, 0.6659, 0.7055], ["O", 0.5885, 0.7141, 0.7483], ["Y", 0.7438, 0.3199, 0.5511], ["O", 0.2524, 0.8981, 0.879], ["Y", 0.7878, 0.7258, 0.7294], ["Y", 0.6416, 0.5881, 0.8113], ["O", 0.4573, 0.959, 0.4757], ["O", 0.7983, 0.5232, 0.774], ["O", 0.4349, 0.2871, 0.9643], ["Y", 0.275, 0.5755, 0.5171], ["O", 0.2842, 0.4271, 0.5635], ["Y", 0.4272, 0.84, 0.7247], ["O", 0.557, 0.2296, 0.5594], ["Y", 0.3193, 0.4598, 0.8295], ["O", 0.4288, 0.9529, 0.7827], ["Y", 0.5893, 0.686, 0.528], ["Y", 0.1495, 0.604, 0.7021], ["O", 0.3617, 0.3948, 0.4496], ["Y", 0.8233, 0.1314, 0.9062], ["Y", 0.8753, 0.4032, 0.6742], ["Y", 0.6184, 0.9828, 0.8057], ["O", 0.2697, 0.3871, 0.7157], ["O", 0.0185, 0.7994, 0.9482], ["Y", 0.0818, 0.4365, 0.5934], ["O", 0.7666, 0.9673, 0.9483], ["La", 0.7711, 0.2935, 0.7814], ["O", 0.1292, 0.2223, 0.565], ["Y", 0.3076, 0.2436, 0.9134], ["O", 0.7076, 0.5262, 0.5469], ["Y", 0.1133, 0.3253, 0.7507], ["Y", 0.3883, 0.6892, 0.622], ["Y", 0.5803, 0.2436, 0.6369], ["Y", 0.3372, 0.9959, 0.636], ["Y", 0.8966, 0.5851, 0.527], ["O", 0.3102, 0.5132, 0.9534], ["O", 0.9344, 0.9661, 0.8751], ["O", 0.1219, 0.6211, 0.985], ["Y", 0.8812, 0.9377, 0.5328], ["O", 0.9102, 0.2957, 0.8803], ["O", 0.7724, 0.8486, 0.6749], ["O", 0.9943, 0.7334, 0.7506], ["O", 0.1407, 0.6058, 0.4447], ["Y", 0.4285, 0.28, 0.7539], ["O", 0.8805, 0.3687, 0.9775], ["La", 0.77, 0.7872, 0.8898], ["O", 0.0133, 0.4639, 0.7181], ["O", 0.6473, 0.6097, 0.8789], ["O", 0.0806, 0.7611, 0.6712], ["O", 0.3435, 0.6115, 0.8707], ["O", 0.7828, 0.2598, 0.4827], ["O", 0.6535, 0.0691, 0.6467], ["O", 0.7843, 0.9762, 0.7602], ["O", 0.6719, 0.9188, 0.5492], ["O", 0.1946, 0.3998, 0.8855], ["O", 0.3823, 0.7064, 0.5501], ["O", 0.9923, 0.1584, 0.9545], ["Y", 0.0862, 0.9103, 0.7158], ["O", 0.0178, 0.3025, 0.6401], ["Y", 0.0078, 0.1252, 0.6083], ["O", 0.2681, 0.2489, 0.796], ["Y", 0.3241, 0.2368, 0.5547], ["O", 0.7233, 0.5657, 0.6878], ["O", 0.3739, 0.0273, 0.5601], ["O", 0.7459, 0.6964, 0.4804], ["O", 0.6196, 0.1128, 0.4532], ["O", 0.2515, 0.7719, 0.4808], ["Y", 0.5524, 0.0524, 0.5273], ["La", 0.1526, 0.6027, 0.9057], ["La", 0.013, 0.2494, 0.5013], ["O", 0.4216, 0.1038, 0.8766], ["O", 0.5049, 0.3298, 0.6935], ["O", 0.9734, 0.2168, 0.7894], ["O", 0.6007, 0.1151, 0.9848], ["O", 0.5713, 0.1859, 0.7883], ["O", 0.1103, 0.9812, 0.7829], ["O", 0.728, 0.3628, 0.6193], ["Y", 0.9293, 0.0185, 0.8089], ["O", 0.5894, 0.7091, 0.597], ["O", 0.9684, 0.4674, 0.472], ["Y", 0.4887, 0.5426, 0.918], ["O", 0.5088, 0.7306, 0.9495], ["Y", 0.0994, 0.9822, 0.9148], ["Y", 0.3338, 0.3926, 0.6521], ["Y", 0.5279, 0.5436, 0.7117], ["O", 0.1577, 0.1353, 0.8725], ["O", 0.4857, 0.5202, 0.6421], ["O", 0.3823, 0.8883, 0.9827], ["O", 0.4755, 0.8648, 0.6539]]}, "definitions": "The barrier for holes is the channel's valence edge less the insulator's, and that for electrons is the insulator's conduction edge less the channel's. By our own rule, the glass's valence edge passes over one filled level for every 20 anions, which in oxides usually puts it 0.2 to 0.7 eV under the highest, and with nitrogen can put it further. Its conduction edge passes over up to as many empty levels that are spread over fewer than ten atoms.", "run_times": ["r²SCAN and HSE06 on the channel's crystal in our DFT code (8 atoms): 120 s on 16 vCPUs (Intel Xeon).", "melt, quench and vibrations of the glass with PET-MAD, 6 runs (100 atoms): 885 to 1,551 s each on 4 vCPUs (AMD EPYC, Intel Xeon).", "r²SCAN relaxation of the glass in our DFT code, 6 runs (100 atoms): 104 to 495 s each on 16 vCPUs (AMD EPYC, Intel Xeon).", "levels of the glass in our DFT code, once with HSE06 and twice with dielectric-dependent PBE0, 6 runs (100 atoms): 211 to 516 s each on 16 vCPUs (AMD EPYC, Intel Xeon).", "melt and quench of the insulator on the channel with PET-MAD, 10 runs (214 atoms): 561 to 1,478 s each on 16 vCPUs (AMD EPYC, Intel Xeon).", "r²SCAN relaxation of the stack in our DFT code, 10 runs (214 atoms): 145 to 557 s each on 16 vCPUs (AMD EPYC, Intel Xeon)."]}